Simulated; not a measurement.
{"formula": "ThS2", "space_group": "Pnma", "property": "relaxed structure and ground state", "method": {"name": "r²SCAN+rVV10", "program": "dft", "spin_orbit_shift_from": {"band gap": "r²SCAN+rVV10+SOC", "formation energy": "r²SCAN+rVV10+SOC"}, "in_general": "The crystal is relaxed with density functional theory in a plane-wave PAW code, using r²SCAN+rVV10, with spin. That is r²SCAN, a meta-GGA functional, with the nonlocal rVV10 term for dispersion forces. DFT starts from a learned potential's guess (PET-MAD or PET-OMat) where that lies near the starting structure, and from the starting structure too where the guess goes far. A few collinear magnetic orders are tried wherever a moment survives, and the relaxation keeps the starting symmetry unless such an order lowers it. All this is at 0 K, for perfectly ordered crystals, without zero-point energy, spin–orbit coupling or a Hubbard U."}, "notes": ["Thorium has no stable isotope, so this crystal is radioactive."], "structure": {"cell": {"a": 7.265, "b": 4.285, "c": 8.623}, "sites": [["Th", "4c", 0.2494, 0.25, 0.1179], ["S", "4c", 0.3603, 0.25, 0.4296], ["S", "4c", 0.4716, 0.25, 0.8344]], "relaxed_in": "r²SCAN+rVV10", "starting_structure": "a measured one from the Crystallography Open Database", "before_relaxation": {"space_group": "Pnma", "cell": {"a": 7.267, "b": 4.273, "c": 8.615}, "sites": [["Th", "4c", 0.2474, 0.25, 0.1198], ["S", "4c", 0.3597, 0.25, 0.4302], ["S", "4c", 0.4703, 0.25, 0.8338]]}}, "values": {"volume_Å3_per_atom": 22.37, "density_g_per_cm3": 7.33, "formation_energy_eV_per_atom": -2.329, "cohesive_energy_eV_per_atom": 6.5, "band_gap_eV": 1.31, "least_direct_gap_eV": 1.31, "formation_energy_with_spin_orbit_eV_per_atom": -2.326, "band_gap_with_spin_orbit_eV": 1.24, "magnetic_order": "none"}, "measured": ["Measured at an unlisted temperature: a = 7.267 Å, b = 4.273 Å and c = 8.615 Å (Zeitschrift für Naturforschung A 39, 778, 1984; COD 7222862). The relaxed volume is 0.3% larger. In the measured cell, the relaxed fractional coordinates put every atom within 0.03 Å of its measured place."], "notes_on_the_results": {"notes": ["Relaxed ThS₂: space group Pnma, 12 atoms in the primitive cell, 22.37 Å³ per atom, 7.33 g/cm³", "Neighbours: Th has 9 S at 2.80 to 3.26 Å. S1 has 4 Th (2 at 2.80, 1 at 2.81 and 1 at 2.86 Å). S2 has 5 Th (1 at 2.93, 2 at 2.98 and 2 at 3.26 Å).", "Formation energy: −2.329 eV per atom, from fcc Th (space group Fm-3m) and orthorhombic S₈ (space group Fddd).", "Cohesive energy: 6.50 eV per atom, from free atoms. The elements' own are Th 6.35, S 3.08. Th's measured enthalpy of sublimation is 6.2 eV (the OECD NEA's Chemical Thermodynamics). The method's error in an element's own can carry over to a compound's. The calculated values leave out spin–orbit coupling, which lowers the cohesive energy of this crystal by 0.02 eV per atom, to 6.48. That estimate combines the change in its formation energy with those in the elements' own cohesive energies.", "Magnetism: no moments survive from a start with parallel spins.", "Band gap (r²SCAN+rVV10): 1.31 eV, direct, at Γ.", "Band gap in r²SCAN+rVV10, with spin–orbit coupling: 1.24 eV, against 1.31 eV without it. With it the gap is direct, or nearly so.", "In r²SCAN+rVV10 the coupling raises the formation energy by 0.003 eV per atom, to −2.326."]}, "run_times": {"this_calculation": ["r²SCAN+rVV10 single point, 3 runs (12 atoms): from 5 s (24 k-points) to 11 s (32 k-points, spin-polarised) on 4 vCPUs (AMD EPYC), summing to 25 s.", "r²SCAN+rVV10 relaxation (12 atoms, 32 k-points, 5 steps): 9 s on 4 vCPUs (AMD EPYC).", "r²SCAN+rVV10 single point with band energies (12 atoms, 32 k-points, bands at 69 k-points): 6 s on 16 vCPUs (Intel Xeon).", "r²SCAN+rVV10 single point with band energies (12 atoms, 32 k-points, bands at 14 k-points): 7 s on 4 vCPUs (AMD EPYC).", "r²SCAN+rVV10+SOC single point with band energies (12 atoms, 24 k-points, bands at 12 k-points): 10 s on 16 vCPUs (AMD EPYC).", "Together these used 7.0 vCPU-minutes."]}}